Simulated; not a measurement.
{"formula": "CaCu2Au4", "space_group": "I4/mmm", "property": "orbital make-up of the electronic states", "method": {"name": "r²SCAN, with Löwdin's projections of the states", "program": "our DFT code", "known_error": "In our tests on 61 crystals, our DFT code and VASP agreed within 0.05 eV on a centre and 1 point on a share nine times in ten, but another choice of orbitals often changes a share by 10 to 60% of itself, and typically moves a centre by 0.1 eV, or by 0.3 for an early metal's d and 0.7 for a metal's p."}, "notes": ["Our DFT code projects the states on free atoms' orbitals, made orthogonal by Löwdin's method, and our own script averages over energy, so counts and shares are approximate.", "A shell's centre is the mean energy of the middle 80% of its filled states, over all its element's atoms, and its marks are the means around their 10% and 90% points. Its count includes its share of the bonds, so a formally empty shell has one too.", "Energies are from the Fermi level, and states are counted down to −12 eV. A shell may have gaps between its marks, so its centre is a mean and needn't be a level. Weight in a distant band can pull a mark far out, and the centre too.", "Densities of states are of both spins, and are converged to about 5%, except beside narrow peaks and in dips. Those at the Fermi level are averaged over about 0.1 eV, so beside a steep edge they take in its tail.", "The empty d shell of Ca is projected on for the shares, and not for the counts.", "The d shell of Ca is wide enough to take in part of the neighbours' states, so its weight at the Fermi level can be too high.", "These states are calculated without spin–orbit coupling, which would split Au 5d."], "caution": "Some of these results are doubtful; see the notes after them.", "structure": {"cell": {"a": 6.89, "c": 5.198}, "sites": [["Ca", "2a", 0, 0, 0], ["Cu", "4d", 0, 0.5, 0.25], ["Au", "8h", 0.2984, 0.2984, 0]], "relaxed_in": "r²SCAN", "starting_structure": "a calculated one from the Alexandria database"}, "values": {"filled_shells": {"Cu 3d": {"electrons_per_atom": 9.8, "centre_eV": -2.41, "lower_mark_eV": -3.9, "upper_mark_eV": -1.7}, "Au 5d": {"electrons_per_atom": 9.8, "centre_eV": -4.65, "lower_mark_eV": -6.1, "upper_mark_eV": -2.6}}, "states_at_the_fermi_level_per_eV_per_atom": 0.35, "mean_states_per_eV_per_atom_in_ranges_from_the_fermi_level": {"−1.5 to 0 eV": 0.33, "−0.3 to 0 eV": 0.34, "0 to 0.3 eV": 0.34, "0 to 1.5 eV": 0.34}, "shares_at_the_fermi_level_percent": {"Cu 3d": 15, "Au 5d": 11, "Ca 3d": 10, "the rest": 64}, "states_at_the_fermi_level_per_eV_per_atom_of_its_element": {"Ca 3d": 0.26, "Cu 3d": 0.18, "Au 5d": 0.068}}, "ground_state": {"method": "r²SCAN", "program": "our DFT code", "energy_above_hull_meV_per_atom": 33, "magnetic_order": "none"}, "notes_on_the_results": {"notes": ["Within 1.5 eV of the Fermi level the density of states, per eV and atom and averaged over about 0.1 eV, is highest (0.60) at the lower end of that range. Within 1.5 eV of the Fermi level it is lowest (0.24) at −0.85 eV.", "The rest of the states lies in shells that aren't named, such as most elements' outer s, or in no orbital, as between the atoms. At the Fermi level it is so large that the named shells are a poor description. Most metals' empty p shells aren't projected on, so their neighbours' counts and shares take in part of that weight."]}, "run_times": {"this_property": ["Our DFT code, r²SCAN single point with density of states, 2 runs (7 atoms, 9×9×9 k-mesh, 16×16×16 k-mesh for the density of states): 17 to 20 s each on 16 vCPUs (AMD EPYC).", "Of these, the runs added for the analysis of the shells (methods run: r²SCAN) used 5.3 vCPU-minutes.", "Of these, the runs added for the analysis of the Fermi level (methods run: r²SCAN) used 4.5 vCPU-minutes.", "A calculation may also rest on runs that weren't added for it."]}}